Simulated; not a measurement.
{"formula": "SrZrTiIr2", "space_group": "I-4m2", "property": "optical response and colour of a metal", "method": {"name": "r²SCAN", "program": "dft", "known_error": "In our tests on 21 metals, its reflectance near 633 nm missed the measured one by 4 percentage points in the median, but by 19 to 28 in copper, TiN and AuAl₂, and in an earlier test by 38 in VN."}, "notes": ["The spectrum is that of independent particles, without local fields or spin–orbit coupling. The free electrons' damping isn't calculated, but taken as 0.1 eV. The transitions between bands are smeared by 0.1 eV, and their lifetimes, which would smooth peaks and dips, are left out.", "A reflectance is a flat surface's at normal incidence, and the colour is that of its mirror reflection in daylight. They and ε are means over polarisations. The film is free-standing and has that mean ε, and the sunlight is AM1.5G. The sphere is far smaller than the wavelength, and a value for a range is a mean over photon energy. The dip is the lowest clear local minimum from 390 to 750 nm, and its place is only rough.", "The lowest plasmon is taken as the first energy at which ε₁ rises through zero with an ε₂ under 2, or under 5 if that zero is sharp. The strongest peak of energy loss can lie far higher. Over 8 eV ε₁ often grazes zero, so the plasmon can be many eV wide, and another zero could have counted. Its energy hasn't been tested against measurement."], "structure": {"cell": {"a": 4.421, "c": 11.096}, "sites": [["Sr", "2a", 0, 0, 0], ["Zr", "2c", 0, 0.5, 0.25], ["Ti", "2d", 0, 0.5, 0.75], ["Ir", "4e", 0, 0, 0.3802]], "relaxed_in": "r²SCAN", "starting_structure": "a calculated one from the Alexandria database"}, "values": {"unscreened_plasma_energy_of_free_electrons_eV": 3.12, "least_unscreened_plasma_energy_over_polarisations_eV": 2.92, "polarisation_of_plasmon_and_onset": "along c", "lowest_plasmon_eV": 10.22, "interband_onset_eV": null, "reflectance_percent": {"450 nm": 44, "550 nm": 44, "633 nm": 45, "650 nm": 46}, "permittivity_at_633_nm": {"ε1": 4.9, "ε2": 16}, "dip_in_reflectance": {"wavelength_nm": 400, "reflectance_percent": 38}, "interband_ε2": {"0.5 eV": 45, "0.75 eV": 26, "1 eV": 18, "1.25 eV": 16, "1.5 eV": 14, "2 eV": 16, "3 eV": 11, "5 eV": 13}, "colour_CIELAB": {"L*": 73, "a*": -2, "b*": 1, "C*": 2}, "sunlight_absorbed_by_an_opaque_piece_percent": 52, "daylight_through_a_10_nm_film_percent": 29, "width_of_hyperbolic_range_eV": 0.0, "absorption_of_a_small_sphere_in_water_um2_per_um3": {"400 to 700 nm": 14, "700 to 1350 nm": 6.9}, "mean_interband_ε2_from_800_to_2500_nm": 21}, "ground_state": {"method": "r²SCAN", "program": "dft", "energy_above_hull_meV_per_atom": 87, "magnetic_order": "none"}, "notes_on_the_results": {"notes": ["The free electrons' plasma energy is 3.12 eV (2.9 across c and 3.5 along c). The plasmon is given for light polarised along c, where the crystal conducts best. That polarisation's ε₁ first rises through zero at 1.15 eV, but with an ε₂ of 19 that is too damped to count as a plasmon. The lowest zero that is sharp, or has little loss, is the plasmon at 10.22 eV.", "Up to 8 eV, the mean ε₂ of the transitions between bands has local peaks of 18 at 1.8 eV and 15 at 4.0 eV. For light polarised along c, the ε₂ of the transitions between bands is already over 1 at 0.3 eV, the lowest energy that is looked at, so no onset is given. A clear window, in which it stays under 1 just above the plasmon, is looked for only where the plasmon lies under 5 eV.", "At 633 nm, by axis, ε is 5.4 + 13i across c and 3.7 + 23i along c. Depending on the polarisation, it reflects 41% across c and 54% along c, a contrast of 13 points.", "The absorption of a small sphere of it in water has no strong, clear peak between 0.5 and 5 eV, but rises to 42 μm² per μm³ by 5 eV. The sphere's plasmon needs ε₁ near −3.5 and a small ε₂.", "From 2.22 eV to 2.89 eV, ε₁ is negative for one polarisation and positive for another, and that is the widest of several such stretches. But to count as hyperbolic it has to be larger in size than ε₂ in both, and no such range is 0.05 eV wide. Within that stretch it comes nearest at 2.56 eV, where ε is 6.8 + 15i across c and −3.3 + 15i along c."]}, "run_times": {"this_property": ["r²SCAN single point with independent-particle optics (5 atoms, 576 k-points, 92 bands, k·p interpolation between the k-points): 88 s on 4 vCPUs (Intel Xeon)."]}}